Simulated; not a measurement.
{"formula": "Sr3Al3Ge2SbO14", "space_group": "P321", "property": "surface energy and band edges", "of": {"face": "(1 0 -1 1)", "terminations": ["AlO2, with O at 0.18 Å beneath it as cut", "O, with Sr at 0.13 Å beneath it as cut"]}, "method": {"name": "r²SCAN on a slab", "program": "dft"}, "notes": ["The cut parts a slightly buckled plane of atoms, and a face that ends in the whole plane can have very different values.", "The cut breaks 10.9 Sr–O (2.60 to 2.91 Å), 4.1 Al–O (1.76 Å) and 1.4 Ge–O (1.76 Å) bonds per nm², for the two new faces together.", "The slab's two sides differ, so its energy and stress are their means, and any pair of numbers is in the order of the terminations.", "The slab is bare and stoichiometric. A learned potential (PET-OMat) chose its cut.", "The values leave out spin–orbit coupling.", "The remaining notes are on the crystal's structure and ground state.", "The gap in r²SCAN is typically 20 to 30% too narrow, by our tests."], "caution": "Some of these results are doubtful; see the notes after them.", "structure": {"cell": {"a": 8.311, "c": 5.051}, "sites": [["Sr", "3e", 0.4259, 0, 0], ["Al", "3f", 0.7512, 0, 0.5], ["Ge", "2d", "1/3", "2/3", 0.4771], ["Sb", "1a", 0, 0, 0], ["O", "2d", "1/3", "2/3", 0.8167], ["O", "6g", 0.0968, 0.2195, 0.7633], ["O", "6g", 0.1586, 0.6998, 0.334]], "relaxed_in": "r²SCAN", "starting_structure": "a calculated one from the Materials Cloud three-dimensional crystals database, as copied in the data set Massive Atomic Diversity", "slab": {"atoms": 115, "thickness_A": 20.7, "surface_cell": {"a": 8.31, "b": 9.73, "gamma": 64.7}}}, "values": {"mean_surface_energy_J_per_m2": null, "ionisation_energy_eV": null, "electron_affinity_eV": null}, "ground_state": {"method": "r²SCAN", "program": "dft", "energy_above_hull_meV_per_atom": 0, "magnetic_order": "none"}, "notes_on_the_results": {"notes": ["As cut, the slab has an electric field inside, from a polar cut or from charge that passes between its sides, and it wasn't relaxed. Another termination of this face needn't have one. Such a field tilts a slab's levels, and makes its energy depend on its thickness. So its figures are unreliable, and none is given as a value."], "on_the_method": {"known_error": "None applies, since it gives no value."}}, "run_times": {"this_property": ["The learned potential PET-OMat, first guess at the structure, which DFT may not use (23 atoms): 11 s on 4 vCPUs (Intel Xeon).", "The learned potential PET-OMat, screening and relaxations of candidate slabs, 5 runs (at most 128 atoms): from 2.1 min (1 face) to 12 min (12 faces) on 16 vCPUs (AMD EPYC), summing to 22 min.", "r²SCAN relaxation in a fixed cell, 5 runs (cell with vacuum): from 44 s (46 atoms, 8 k-points, 7 steps) to 5.3 min (115 atoms, 20 k-points, 6 steps) on 16 vCPUs (AMD EPYC), summing to 12 min.", "r²SCAN single point, 19 runs: from 33 s (69 atoms, 12 k-points, cell with vacuum) to 8.8 min (138 atoms, 36 k-points, cell with vacuum) on 16 vCPUs, summing to 63 min.", "r²SCAN single point, 7 runs: from 16 s (23 atoms, 48 k-points) to 66 s (23 atoms, 108 k-points) on 4 vCPUs (AMD EPYC), summing to 4.1 min.", "r²SCAN single point with band energies, 2 runs (cell with vacuum): 84 s (69 atoms, 12 k-points, bands at 22 k-points) and 10 min (115 atoms, 42 k-points, bands at 17 k-points) on 16 vCPUs (AMD EPYC).", "r²SCAN single point with band energies (23 atoms, 36 k-points, bands at 1 k-point): 16 s on 4 vCPUs (AMD EPYC).", "HSE06 single point with band energies (23 atoms, 36 k-points, bands at 2 k-points): 2.6 min on 16 vCPUs (Intel Xeon).", "HSE06 single point, 2 runs (cell with vacuum): 10 min (46 atoms, 6 k-points) and 1.7 h (69 atoms, 9 k-points) on 16 vCPUs (AMD EPYC).", "Together these used 60 vCPU-hours.", "These runs were for 6 cuts of its faces together."]}}